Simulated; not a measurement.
{"formula": "Ba2Ca6Mg", "space_group": "C2/m", "property": "electric field gradients and quadrupole couplings", "method": {"name": "r²SCAN", "program": "dft", "known_error": "In our tests on 74 crystals, 83 quadrupole couplings of various elements lay typically 10% from the measured ones, and within 25% four times in five, though small ones can be far off."}, "notes": ["The gradients are for atoms at rest. Vzz is the tensor's principal value of largest size. A coupling is the size of eQVzz/h, for the isotope's tabulated quadrupole moment Q (Stone, IAEA, INDC(NDS)-0833, 2021). A site's number counts its element's sites in the structure's order."], "caution": "Some of these results are doubtful; see the notes after them.", "structure": {"cell": {"a": 10.067, "b": 19.818, "c": 4.135, "beta": 100.34}, "sites": [["Ba", "4g", 0, 0.1525, 0], ["Ca", "4i", 0.3127, 0, 0.1585], ["Ca", "8j", 0.1563, 0.3331, 0.3254], ["Mg", "2c", 0, 0, 0.5]], "relaxed_in": "r²SCAN", "starting_structure": "a calculated one from the Alexandria database"}, "values": {"sites": {"Ba": {"Vzz_1e21_V_per_m2": -6.52, "asymmetry": 0.72, "isotope": "137Ba", "quadrupole_coupling_size_MHz": 37.2, "highest_NQR_line_MHz": 20.1}, "Ca1": {"Vzz_1e21_V_per_m2": 0.96, "asymmetry": 0.16, "isotope": "43Ca", "quadrupole_coupling_size_MHz": 0.951, "highest_NQR_line_MHz": 0.203}, "Ca2": {"Vzz_1e21_V_per_m2": 1.38, "asymmetry": 0.64, "isotope": "43Ca", "quadrupole_coupling_size_MHz": 1.36, "highest_NQR_line_MHz": 0.279}, "Mg": {"Vzz_1e21_V_per_m2": -0.41, "asymmetry": 0.17, "Vzz_axis": "at 87° to its shortest bond (to Ba)", "isotope": "25Mg", "quadrupole_coupling_size_MHz": 1.95, "highest_NQR_line_MHz": 0.583}}}, "ground_state": {"method": "r²SCAN", "program": "dft", "energy_above_hull_meV_per_atom": 79, "magnetic_order": "none"}, "notes_on_the_results": {"notes": ["At Ba, Ca1 and Ca2, a coarser mesh of k-points may change the gradient by up to a quarter, or by 0.04 × 10²¹ V/m² where it is small."]}, "run_times": {"this_property": ["r²SCAN single point with electric field gradients, 2 runs (9 atoms): 18 s (480 k-points) and 29 s (1,029 k-points) on 16 vCPUs (AMD EPYC)."]}}